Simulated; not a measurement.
{"formula": "TiO2", "space_group": "P4_2/mnm", "property": "point defect", "of": {"defect": "Ru on Ti's site"}, "method": {"name": "r²SCAN supercell at one k-point, searched from several starting structures in PBEsol, relaxed in VASP, given its energies by single points in our DFT code, corrected for its size, and set against HSE06's band edges, with VASP's changes of energy in a larger supercell of 192 atoms", "program": "VASP 6.6.1 for the supercells' structures, with our DFT code for their energies, our DFT code for the band edges and the permittivity, and pydefect 0.10.1 for the correction", "known_error": "Twenty-nine levels of Ti to Cu, nearly all in tetrahedral semiconductors, were 0.2 eV from measured ones on average, but both in gaps of over 3.5 eV were 0.8 too high; formation energies were 0.5 eV off for Schottky and Frenkel pairs, nearly all in halides, and a like calculation of neutral oxygen vacancies was 0.8 eV off; those tests had no larger supercell and no 4d or 5d guest. All those tests but the oxygen vacancies' had VASP's energies for the supercells, and not our DFT code's. The cells weren't relaxed again in our DFT code, which would usually change the energies only slightly. A capture's relaxation and emission peak are more sensitive to that."}, "notes": ["Charges from +4 to −4 were calculated, in a supercell of 78 atoms whose images lie 9.7 Å apart. There, at one mean-value k-point, away from Γ, VASP relaxed 40 defect structures with PBEsol, and then, with r²SCAN, the best at each charge that the defect held. A relaxation stops, often at its first step in the second functional, once it is predicted to gain under 4 meV more in the first or 8 meV in the second, and that gain is counted. One that runs out of steps may have up to 50 meV left. The size correction (after Kumagai and Oba) uses a static permittivity of over 200.", "Where Ru has a partly filled d or f shell, its levels are less sure, since r²SCAN misplaces such a shell.", "The remaining notes are on the crystal's structure and ground state.", "A real form can lie above another if it is made at high pressure or temperature. DFT can also misrank two forms, as r²SCAN puts rutile above anatase, and hcp Co above bcc.", "The gap in r²SCAN is typically 20 to 30% too narrow, by our tests."], "values": {"host_band_gap_eV": 3.38, "stable_charges": null, "transition_levels": [{"charges": "+4/+3", "above_valence_band_eV": null, "below_conduction_band_eV": null}, {"charges": "+3/+1", "above_valence_band_eV": null, "below_conduction_band_eV": null}, {"charges": "+1/0", "above_valence_band_eV": 1.72, "below_conduction_band_eV": 1.67}, {"charges": "0/-1", "above_valence_band_eV": 2.18, "below_conduction_band_eV": 1.2}, {"charges": "-1/-2", "above_valence_band_eV": 2.49, "below_conduction_band_eV": 0.89}], "formation_energy_with_fermi_level_at_valence_band_top_eV": {"+4": null, "+3": null, "+1": -1.34, "0": 0.37, "-1": 2.55, "-2": 5.04}, "formation_energy_with_fermi_level_in_mid_gap_eV": 0.35, "growth_for_these_energies": {"favours_the_defect": "most", "chemical_potentials_from_elements_at_0_K_eV": {"Ru": 0.0, "Ti": -6.36}, "in_equilibrium_with": ["solid RuO₂ from the Materials Project"]}, "unpaired_electrons": {"+4": 0, "+3": 1, "+1": 3, "0": 2, "-1": 1, "-2": 0}, "capture_of_a_carrier": {"charge_before": 0, "captures": "hole", "zero_phonon_line_eV": 1.72, "relaxation_energy_eV": 0.81, "mean_phonon_energy_meV": 73, "huang_rhys_factor": 11.1, "classical_barrier_to_nonradiative_capture_eV": 0.25, "emission_peak_if_radiative_eV": 0.91, "emission_width_at_300_K_eV": 0.61}}, "structure": {"cell": {"a": 4.597, "c": 2.954}, "sites": [["Ti", "2a", 0, 0, 0], ["O", "4f", 0.3046, 0.3046, 0]], "relaxed_in": "r²SCAN", "starting_structure": "a measured one from the Crystallography Open Database"}, "ground_state": {"method": "r²SCAN", "program": "our DFT code", "energy_above_hull_meV_per_atom": 14, "magnetic_order": "none"}, "notes_on_the_results": {"notes": ["Aligned by the mean electrostatic potential, HSE06's valence-band top lies 0.62 eV below r²SCAN's, and its conduction-band bottom 0.57 eV above r²SCAN's, whose gap is 2.19 eV with the supercell's settings. Unless it is said below, a deep level stays put while those edges move, so its depth changes by that edge's shift.", "The formation energies and levels are from single points in our DFT code with r²SCAN, at the same k-point, on the structures that VASP relaxed: the perfect cell's and the defect's at charges of +4, +3, +2, +1, 0, −1 and −2. The elements' energies are our DFT code's too, as the chemical potentials are. The structures, the spins, the orbitals that decide which states count, the changes in the larger supercell and the relaxation that follows a capture are VASP's. So are r²SCAN's own gap and band edges above.", "With r²SCAN, VASP also relaxed the states that are stable or nearly so in a larger supercell, of 192 atoms whose images lie 13.0 Å apart, and corrected them likewise. That changed their energies by +0.12 eV at +2, +0.03 eV at +1, −0.01 eV at 0, +0.01 eV at −1 and +0.06 eV at −2. The results include those changes, while the structures, the relaxation that follows a capture and the energy of any state that wasn't run there are the first cell's. Counting from the valence-band top, the first cell alone gave (+4/+3) at 0.52 eV; (+3/+2) at 0.80 eV; (+2/+1) at 0.84 eV; (+1/0) at 1.76 eV; (0/−1) at 2.15 eV; (−1/−2) at 2.44 eV. Not all of that is settled.", "Not every state passed its checks in the larger supercell: at a charge of +4, not every run there finished and came to rest; at a charge of +3, a carrier that was held in the first cell didn't stay localised there. So that cell gives no settled energy at a charge of +4 or +3. Any figure for those charges is only rough, and takes its change from the nearest states that passed, as +0.12 eV at +4 and +0.12 eV at +3. That leaves the list of stable charges and the levels (+4/+3) and (+3/+1) unsettled.", "At a charge of −2, it has 6 O at 2.04 Å, where Ti had 6 O at 1.95 to 1.98 Å. At a charge of −1, with one unpaired electron and 80% of the atoms' spin on one Ru, it has 6 O at 2.00 to 2.04 Å, where Ti had 6 O at 1.95 to 1.98 Å. At a charge of 0, with two unpaired electrons and 76% of the atoms' spin on one Ru, it has 6 O at 1.95 to 2.02 Å, where Ti had 6 O at 1.95 to 1.98 Å. At a charge of +1, with three unpaired electrons and 71% of the atoms' spin on one Ru, it has 6 O at 1.94 Å, where Ti had 6 O at 1.95 to 1.98 Å. At a charge of +3, with one unpaired electron and 65% of the atoms' spin on one Ru, it has 6 O at 1.88 Å, where Ti had 6 O at 1.95 to 1.98 Å.", "At a charge of 0 the defect can capture a hole from the valence-band top, which frees 1.72 eV. The atoms then move, by 1.2 amu^½ Å in mass-weighted distance, and give 0.81 eV to phonons, so the emission peaks at 0.91 eV. Of that relaxation, 0.29 eV is the correction for the cell's size, mostly for the ions' polarisation beyond it. The motion and its forces are only those within the cell. By the forces that set off that motion, the phonons' mean energy is 73 meV, and so the Huang–Rhys factor is 11. That makes the band 0.57 eV wide at half its height in the cold, and 0.61 eV at 300 K. The two states' parabolas cross 0.25 eV up, which is the classical barrier to capture without light. Any error in HSE06's gap passes into these energies. Stiff modes rule the phonons' mean energy, so the Huang–Rhys factor is a lower bound. This isn't the light of a transition within Ru's own d or f shells, which wasn't calculated. In our tests in GaN, this method's emission peaks were 0.15 to 0.9 eV too low.", "This method gives each carrier all of its band edge's move from r²SCAN to HSE06, or none of it, though a carrier may really take a part. Carriers that several atoms near the defect share, or that spread widely only in the larger supercell, are given none, which may leave the calculated state too low at a charge of +4, +3 and +2. So the energy at a charge of +4, +3 or +2 turns on that, and isn't settled. That leaves the same results unsettled.", "These numbers aren't settled, and are only for information. The charges that came out stable are +4, +3, +1, 0, −1 and −2. With the Fermi level at the valence-band top, the formation energy came out at −3.42 eV at a charge of +4, −2.90 eV at +3 and −2.10 eV at +2. Counted from the valence-band top, the runs put the level (+4/+3) at 0.52 eV and the level (+3/+1) at 0.78 eV.", "O₂ is taken as no richer than at 1000 K and 1 bar, and all else is at 0 K. With the Fermi level less than 1.34 eV above the valence-band top, or less than 0.86 eV below the conduction-band bottom, its energy is below zero, so it would form until it had pushed the Fermi level back.", "Its structure at a charge of +4 isn't described here, and may differ by bonds that are broken or made. No charge more positive than +4 was calculated, though it may reach one, so a level may be missing, and the formation energy too high. Each charge's spin was chosen at a k-point that splits degenerate levels, and in PBEsol unless another came close there, so a higher one may be the true one. Only the nearest neighbours are listed, so longer bonds may be left out. In such a compound of Ti, HSE06's gap may be too wide as well as too narrow, and the levels' depths err with it. The edges' error also passes into the formation energies of charged states, and of those with a shallow or localised carrier.", "The remaining notes are on the crystal's structure and ground state.", "The crystal lies 14 meV per atom above another structure of this formula, a measured one (COD 7206075) in space group I4_1/amd."]}, "run_times": {"this_property": ["Our DFT code, r²SCAN single point, 9 runs: from 5 s (6 atoms, 144 k-points) to 69 s (78 atoms, 1 k-point, spin-polarised, charged cell) on 4 vCPUs, summing to 5.3 min.", "Our DFT code, HSE06 single point with band energies (6 atoms, 200 k-points, bands at 3 k-points): 17 s on 16 vCPUs (AMD EPYC).", "Our DFT code, r²SCAN single point with band energies (6 atoms, 490 k-points, bands at 4 k-points): 9 s on 4 vCPUs (Intel Xeon).", "Our DFT code, r²SCAN DFPT Γ-point phonons, permittivity and Born charges with their ground state (6 atoms, 216 k-points, further k-points of its own for the field's response): 23 s on 4 vCPUs (AMD EPYC).", "Our DFT code, r²SCAN DFPT Γ-point phonons with their ground state (6 atoms, 882 k-points): 14 s on 16 vCPUs (AMD EPYC).", "pydefect, finite-size charge corrections, 47 runs: 2 to 5 s each on 4 vCPUs, summing to 1.8 min.", "Its runs, timed or not, include those on the perfect crystal, and any on an element, but not those behind its hull of competing phases."]}}